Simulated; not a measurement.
{"formula": "Ag3Sc3TiSe8", "space_group": "R-3m", "property": "electric field gradients and quadrupole couplings", "method": {"name": "r²SCAN", "program": "dft", "known_error": "In our tests on 74 crystals, 83 quadrupole couplings of various elements lay typically 10% from the measured ones, and within 25% four times in five, though small ones can be far off."}, "notes": ["The gradients are for atoms at rest. Vzz is the tensor's principal value of largest size. A coupling is the size of eQVzz/h, for the isotope's tabulated quadrupole moment Q (Stone, IAEA, INDC(NDS)-0833, 2021). A site's number counts its element's sites in the structure's order.", "The remaining notes are on the crystal's structure and ground state.", "r²SCAN puts Cu's and Ag's filled d levels too high, so such a compound's gap is typically 0.6 to 1.1 eV too narrow, and can close."], "structure": {"cell": {"a": 7.702, "c": 20.103}, "sites": [["Ag", "9d", 0.5, 0, 0.5], ["Sc", "9e", 0.5, 0, 0], ["Ti", "3a", 0, 0, 0], ["Se", "6c", 0, 0, 0.2562], ["Se", "18h", 0.1603, 0.8397, 0.074]], "relaxed_in": "r²SCAN", "starting_structure": "a calculated one from the Alexandria database"}, "values": {"sites": {"Ag": {"Vzz_1e21_V_per_m2": -2.06, "asymmetry": 0.34}, "Sc": {"Vzz_1e21_V_per_m2": 0.156, "asymmetry": 0.69, "Vzz_axis": "at 46° to its shortest bond (to Se)", "isotope": "45Sc", "quadrupole_coupling_size_MHz": 0.832, "highest_NQR_line_MHz": 0.169}, "Ti": {"Vzz_1e21_V_per_m2": -0.62, "asymmetry": 0.0, "isotope": "49Ti", "quadrupole_coupling_size_MHz": 3.69, "highest_NQR_line_MHz": 0.79}, "Se1": {"Vzz_1e21_V_per_m2": 3.13, "asymmetry": 0.0}, "Se2": {"Vzz_1e21_V_per_m2": -1.73, "asymmetry": 0.54}}}, "ground_state": {"method": "r²SCAN", "program": "dft", "energy_above_hull_meV_per_atom": 48, "magnetic_order": "none"}, "run_times": {"this_property": ["r²SCAN single point with electric field gradients (15 atoms, 5×5×5 k-mesh): 23 s on 4 vCPUs (AMD EPYC)."]}}